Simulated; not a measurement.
{"material": "amorphous Ge₅₄Ti₄₆ oxide", "family": "optical oxide films and glasses", "design": {"base": "Ti", "second": "Ge", "second_percent": 54, "third": null, "third_percent": 0, "fourth": null, "fourth_percent": 0}, "nominal_atomic_percent": {"Ge": 18.0, "O": 66.67, "Ti": 15.33}, "method": "One cell of this glass, which learned potentials quenched from the melt and DFT then relaxed. One cell's values scatter about the glass's. Springs kept the hot anions from pairing. So fast a quench leaves more disorder than a real glass has, and the composition may really crystallise or unmix. VASP then calculated the cells in r²SCAN+rVV10 at one k-point, without spin. A cell counts as relaxed if no force is over 0.15 eV/Å. A learned potential proposes how the ions follow a strain or a field, and directions in which it slides are pinned. That can leave one cell's modulus a fifth too high. The moduli are Voigt's averages, an upper bound. Neighbours are counted within 1.32 times the cation's usual distance to its three nearest anions, and their means are over the cations. The mean bond length averages each kind of bond's median. The formation energy is from the elements' crystals and molecules, whose runs had their own cutoff and k-meshes, with no correction. The electrons' responses are plain r²SCAN's. The spectrum is of independent electrons on a finer mesh, with the empty bands raised by HSE06's shift. Tauc's line is fitted where α is 30,000 to 200,000 per cm, and no gap is given where it ends well below the cells' lowest transitions. The index is at 633 nm, from ε∞ in a finite field, with that spectrum's dispersion.", "check_against_measurements": {"summary": "Against measurements on dense films and bulk glasses of oxides and oxynitrides, this method's mean error, and its root-mean-square error in a change, were: density 1% low and 5% (45 cases); Young's modulus 18% low and 21% (29 cases); index 1% high and 3% (34 cases); dielectric constant κ 3% low and 37% (76 cases); Tauc gap 13% low and 23% (31 cases, and 1 with no value). Over amorphous materials of all sorts, they were 1% high and 2% for 50 bond lengths, and 1% high and 13% for 53 coordination numbers. No formation energy or thermal conductivity was compared.", "properties": {"density": {"bar": "met", "least_change_taken_as_resolved": "12%"}, "Young's modulus": {"bar": "missed, with an error in a change of 21% (23% among films), against a bar of 11% and 64% for predicting no change", "least_change_taken_as_resolved": "26%"}, "refractive index": {"bar": "missed, with an error in a change of 4.1% among films, against a bar of 3.5% and 19% for predicting no change", "least_change_taken_as_resolved": "7%"}, "dielectric constant κ": {"bar": "missed, with an error in a change of 37% (45% among films), against a bar of 15% and 90% for predicting no change", "least_change_taken_as_resolved": "57%"}, "Tauc gap": {"bar": "missed, with an error in a change of 23%, against a bar of 9% and 39% for predicting no change", "least_change_taken_as_resolved": "26%"}, "mean bond length": {"bar": "missed, with an error in a change of 2.7% among films, against a bar of 2% and 22% for predicting no change", "least_change_taken_as_resolved": "4%"}, "mean coordination number": {"bar": "missed, with an error in a change of 13% (15% among films), against a bar of 10% and 69% for predicting no change", "least_change_taken_as_resolved": "17%"}}}, "atoms_in_the_cell": {"Ge": 18, "O": 68, "Ti": 16}, "density_g_per_cm3": 3.951, "youngs_modulus_gpa": 71.644, "mean_coordination": 4.676, "mean_bond_length_angstrom": 1.818, "formation_energy_ev_per_atom": -2.442, "bulk_modulus_gpa": 50.471, "shear_modulus_gpa": 28.354, "failures": [], "structure_from_the_learned_potential": {"cubic_cell_side_angstrom": 10.981, "positions_angstrom": {"Ge": [[5.306, 6.413, 10.599], [6.446, 4.449, 5.787], [9.198, 10.898, 5.016], [2.358, 7.066, 0.067], [10.666, 2.157, 6.457], [9.348, 5.541, 2.506], [10.119, 3.235, 0.636], [3.888, 5.122, 1.853], [3.215, 2.224, 3.434], [6.346, 10.812, 6.083], [0.013, 8.806, 0.77], [6.842, 0.952, 1.014], [5.626, 2.383, 7.793], [10.926, 1.949, 3.502], [4.416, 6.54, 4.837], [0.574, 5.72, 4.748], [10.52, 6.26, 9.547], [8.854, 10.356, 10.14]], "O": [[5.423, 5.343, 1.026], [2.536, 4.297, 7.974], [9.717, 4.934, 0.906], [6.367, 8.405, 3.653], [4.714, 5.451, 9.242], [5.468, 1.247, 10.95], [6.058, 5.992, 5.061], [1.864, 10.632, 8.93], [0.367, 4.74, 9.654], [8.566, 7.083, 2.498], [3.586, 5.715, 6.176], [6.593, 7.432, 10.067], [8.337, 4.507, 3.437], [6.67, 1.354, 6.845], [2.718, 0.638, 0.238], [2.981, 10.518, 6.499], [5.303, 10.894, 4.695], [3.353, 3.274, 10.571], [9.398, 8.928, 0.014], [7.53, 9.898, 9.118], [0.667, 2.557, 0.169], [6.505, 3.179, 4.638], [0.505, 10.574, 0.833], [10.797, 5.937, 6.332], [10.818, 0.308, 4.077], [7.819, 9.946, 5.732], [8.986, 3.009, 10.322], [1.475, 2.057, 6.473], [9.878, 3.109, 7.671], [2.398, 5.559, 1.023], [8.944, 5.557, 9.002], [2.328, 7.891, 7.206], [10.953, 5.372, 3.19], [4.07, 7.522, 0.112], [9.372, 9.428, 3.914], [1.136, 7.41, 4.755], [7.599, 7.548, 7.522], [9.798, 0.648, 6.526], [8.345, 0.632, 0.255], [5.129, 3.817, 6.833], [5.539, 9.774, 7.265], [4.086, 1.648, 8.113], [2.205, 6.594, 9.364], [9.778, 2.453, 2.233], [6.926, 2.444, 1.908], [1.408, 2.023, 8.914], [0.034, 8.262, 2.434], [1.733, 4.44, 5.0], [10.408, 7.431, 8.189], [6.58, 10.584, 2.066], [4.669, 7.711, 8.025], [3.897, 3.372, 2.191], [10.367, 2.921, 4.871], [1.901, 8.679, 0.634], [3.838, 0.898, 2.463], [7.851, 4.747, 6.811], [0.077, 9.299, 5.922], [1.537, 2.304, 2.951], [3.735, 5.976, 3.358], [10.254, 0.178, 9.47], [8.719, 6.988, 5.29], [6.788, 3.077, 8.871], [4.143, 8.24, 5.064], [4.069, 9.339, 2.019], [0.241, 7.111, 10.933], [8.273, 1.137, 4.133], [3.691, 2.584, 5.028], [1.882, 10.027, 3.32]], "Ti": [[0.431, 9.172, 3.947], [7.817, 2.75, 3.441], [0.607, 7.821, 6.674], [3.934, 1.917, 0.629], [8.114, 8.057, 3.963], [1.781, 3.596, 9.671], [3.489, 6.201, 8.14], [3.828, 8.956, 6.723], [0.881, 0.604, 10.193], [2.596, 10.265, 1.672], [5.389, 9.85, 3.172], [2.892, 3.827, 6.205], [2.479, 0.832, 7.694], [8.85, 6.374, 6.995], [6.505, 8.478, 8.545], [8.537, 3.686, 8.737]]}}, "structure_relaxed_by_dft": {"cubic_cell_side_angstrom": 10.993, "positions_angstrom": {"Ge": [[5.317, 6.42, 10.602], [6.446, 4.451, 5.793], [9.208, 10.916, 5.03], [2.352, 7.07, 0.06], [10.693, 2.174, 6.468], [9.35, 5.542, 2.499], [10.134, 3.236, 0.625], [3.893, 5.128, 1.853], [3.228, 2.226, 3.443], [6.35, 10.838, 6.107], [0.015, 8.817, 0.77], [6.844, 0.954, 1.019], [5.625, 2.401, 7.827], [10.942, 1.956, 3.499], [4.412, 6.549, 4.842], [0.565, 5.714, 4.749], [10.532, 6.26, 9.557], [8.867, 10.366, 10.137]], "O": [[5.434, 5.354, 1.027], [2.544, 4.297, 7.981], [9.718, 4.936, 0.896], [6.376, 8.416, 3.687], [4.724, 5.445, 9.247], [5.46, 1.234, 10.965], [6.059, 6.003, 5.073], [1.872, 10.655, 8.956], [0.359, 4.731, 9.671], [8.563, 7.089, 2.475], [3.583, 5.721, 6.186], [6.612, 7.429, 10.061], [8.341, 4.522, 3.453], [6.669, 1.372, 6.872], [2.718, 0.632, 0.252], [2.991, 10.54, 6.516], [5.303, 10.907, 4.714], [3.351, 3.284, 10.6], [9.419, 8.933, 10.986], [7.546, 9.903, 9.107], [0.672, 2.543, 0.173], [6.495, 3.178, 4.637], [0.503, 10.591, 0.825], [10.805, 5.916, 6.341], [10.824, 0.305, 4.066], [7.831, 9.981, 5.771], [8.997, 2.992, 10.325], [1.496, 2.068, 6.48], [9.898, 3.131, 7.677], [2.399, 5.562, 1.023], [8.956, 5.555, 8.998], [2.324, 7.903, 7.211], [10.959, 5.387, 3.181], [4.071, 7.533, 0.081], [9.377, 9.428, 3.946], [1.118, 7.413, 4.764], [7.61, 7.549, 7.512], [9.835, 0.657, 6.534], [8.345, 0.61, 0.261], [5.128, 3.829, 6.855], [5.541, 9.78, 7.28], [4.086, 1.653, 8.148], [2.198, 6.583, 9.364], [9.789, 2.464, 2.235], [6.944, 2.456, 1.901], [1.414, 2.031, 8.926], [0.012, 8.289, 2.443], [1.738, 4.442, 5.0], [10.422, 7.427, 8.187], [6.581, 10.61, 2.095], [4.669, 7.714, 8.033], [3.903, 3.376, 2.199], [10.398, 2.936, 4.875], [1.905, 8.684, 0.651], [3.857, 0.902, 2.467], [7.864, 4.754, 6.808], [0.094, 9.323, 5.924], [1.551, 2.3, 2.951], [3.725, 5.991, 3.36], [10.267, 0.193, 9.476], [8.75, 6.998, 5.28], [6.796, 3.098, 8.898], [4.141, 8.254, 5.077], [4.083, 9.343, 2.028], [0.244, 7.114, 10.948], [8.286, 1.151, 4.148], [3.708, 2.595, 5.041], [1.891, 10.031, 3.319]], "Ti": [[0.43, 9.198, 3.951], [7.817, 2.759, 3.448], [0.606, 7.831, 6.674], [3.928, 1.92, 0.634], [8.13, 8.057, 3.947], [1.799, 3.61, 9.664], [3.502, 6.202, 8.148], [3.828, 8.968, 6.737], [0.874, 0.626, 10.219], [2.614, 10.264, 1.673], [5.398, 9.857, 3.196], [2.891, 3.826, 6.209], [2.483, 0.834, 7.717], [8.87, 6.371, 6.987], [6.522, 8.479, 8.539], [8.547, 3.688, 8.749]]}}, "run_times": ["melt and quench on the learned potential PET-MAD-S 1.6 (with VASP's single points, to correct its pressure), 6 runs (99 to 102 atoms): 6,798 to 7,654 s each on 4 vCPUs (AMD EPYC).", "r²SCAN+rVV10 relaxation in VASP, 6 runs (99 to 102 atoms): 729 to 2,348 s each on 16 vCPUs (AMD EPYC, Intel Xeon).", "r²SCAN response to a field in VASP, 4 runs (99 to 102 atoms): 1,176 to 3,836 s each on 16 vCPUs (AMD EPYC, Intel Xeon).", "r²SCAN+rVV10 force constants in VASP, 4 runs (99 to 102 atoms): 1,493 to 2,117 s each on 16 vCPUs (AMD EPYC, Intel Xeon).", "r²SCAN+rVV10 elastic constants in VASP, 6 runs (99 to 102 atoms): 2,243 to 5,336 s each on 16 vCPUs (AMD EPYC, Intel Xeon).", "HSE06 levels in VASP, 4 runs (99 to 102 atoms): 237 to 423 s each on 16 vCPUs (AMD EPYC, Intel Xeon).", "r²SCAN optical spectrum in VASP, 4 runs (99 to 102 atoms): 1,015 to 1,785 s each on 16 vCPUs (AMD EPYC).", "r²SCAN response to a field in VASP (again, by damped steps, as the Born charges had missed their sum rule) (102 atoms): 3,013 s on 16 vCPUs (Intel Xeon)."]}